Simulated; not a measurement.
{"formula": "Li5Mn3Fe2O10", "space_group": "P-1", "property": "Bader charges", "method": {"name": "r²SCAN+U (U = 1.7 eV on Mn and 2.5 eV on Fe), with Bader's analysis of the density", "program": "our DFT code", "known_error": "In our tests on over 100 crystals, our DFT code's and VASP's mean charges of an element differed by 0.01 e in the median, and by about 0.3 e at most, in perchlorates, where our DFT code's match a calculation with all the electrons."}, "notes": ["Sites are numbered by element in the order of the structure's list, and are given only where an element's atoms differ by 0.05 e or more.", "A Bader charge is not an oxidation state: in a salt it's usually smaller, and in an alloy it also counts how the atoms share the space.", "Our own script averages the atoms' charges, and gives any maximum of the density on a bond between two like atoms of a non-metal or metalloid to those atoms.", "The remaining notes are on the crystal's structure and ground state.", "In our tests on oxides, the gap in r²SCAN with a U missed measured ones by 0.5 eV on average, and was about as often too wide as too narrow.", "r²SCAN+U can choose the wrong magnetic order, or give one to a crystal that really has none."], "structure": {"cell": {"a": 5.142, "b": 5.168, "c": 7.71, "alpha": 103.97, "beta": 108.31, "gamma": 99.27}, "sites": [["Li", "1a", 0, 0, 0], ["Li", "2i", 0.2208, 0.1028, 0.7194], ["Li", "2i", 0.4251, 0.7107, 0.9164], ["Mn", "1g", 0, 0.5, 0.5], ["Mn", "2i", 0.3947, 0.1966, 0.395], ["Fe", "2i", 0.1989, 0.6037, 0.1863], ["O", "2i", 0.0321, 0.2672, 0.2723], ["O", "2i", 0.1887, 0.3634, 0.9483], ["O", "2i", 0.2181, 0.8203, 0.4635], ["O", "2i", 0.3868, 0.9575, 0.1637], ["O", "2i", 0.4104, 0.4229, 0.6424]], "relaxed_in": "r²SCAN+U (U = 1.7 eV on Mn and 2.5 eV on Fe)", "starting_structure": "a calculated one from the Materials Project"}, "values": {"mean_charges_e": {"Li": 0.9, "Mn": 1.79, "Fe": 1.86, "O": -1.36}, "charges_of_unlike_sites_e": {"O1": -1.32, "O2": -1.41, "O3": -1.32, "O4": -1.38, "O5": -1.36}, "mean_basin_volumes_Å3": {"Li": 3.0, "Mn": 7.7, "Fe": 7.6, "O": 12.9}}, "ground_state": {"method": "r²SCAN+U", "program": "our DFT code", "energy_above_hull_meV_per_atom": 38, "magnetic_order": "antiferromagnetic"}, "run_times": {"this_property": ["Our DFT code, r²SCAN+U single point with Bader charges (40 atoms, 120 k-points, spin-polarised): 2.4 min on 16 vCPUs (Intel Xeon)."]}}